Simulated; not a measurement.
{"formula": "VSbO4", "space_group": "Pnna", "property": "electronic permittivity and Born charges", "method": {"name": "HSE06 perturbation theory, with the ions held, on the structure from r²SCAN", "program": "dft", "known_error": "In our tests of HSE06 on 19 crystals without moments, the electronic permittivity was typically 2% from the measured one, and at worst 35% too low."}, "notes": ["The indices and the reflectance, at normal incidence, hold well below the gap and above the vibrations, and the polarisability is by Clausius and Mossotti's relation. A single permittivity is a mean over directions, and the single index and the reflectance follow from the mean electronic permittivity. The principal indices are listed lowest first, and the birefringence is their spread.", "Tensors have x along a and y in the plane of a and b, and a Born tensor is that of the atom at its site's listed position, with a row for each direction of the field. An element's sites are numbered in the structure's order.", "The structure's stability wasn't tested in HSE06.", "The values leave out spin–orbit coupling.", "The remaining notes are on the crystal's structure and ground state.", "The gap in r²SCAN is typically 20 to 30% too narrow, by our tests."], "caution": "The crystal's structure or ground state is in some doubt; see the notes after the results.", "structure": {"cell": {"a": 5.531, "b": 11.317, "c": 4.79}, "sites": [["V", "4d", 0.1555, 0.25, 0.25], ["Sb", "4c", 0.25, 0, 0.7019], ["O", "8e", 0.0789, 0.0986, 0.4105], ["O", "8e", 0.1602, 0.7021, 0.4982]], "relaxed_in": "r²SCAN", "starting_structure": "a guess, made by putting other elements into another crystal's structure, and relaxing or resizing it with learned potentials"}, "values": {"electronic_permittivity": 5.77, "refractive_index": 2.4, "principal_refractive_indices": [2.301, 2.437, 2.466], "birefringence": 0.165, "reflectance_below_the_gap": 0.17, "electronic_polarisability_Å3_per_formula_unit": 11.0, "electronic_permittivity_tensor": [[5.29, 0, 0], [0, 6.08, 0], [0, 0, 5.94]], "born_charges_e": [{"site": "V", "mean": 5.93, "tensor": [[4.61, 0, 0], [0, 6.04, -0.43], [0, 0.42, 7.13]]}, {"site": "Sb", "mean": 4.38, "tensor": [[4.59, 0.21, 0], [0.67, 4.68, 0], [0, 0, 3.87]]}, {"site": "O1", "mean": -2.75, "tensor": [[-2.47, -0.53, -0.89], [-0.71, -3.64, 1.45], [-0.45, 1.13, -2.13]]}, {"site": "O2", "mean": -2.41, "tensor": [[-2.13, -0.47, 1.44], [-0.45, -1.72, 0.87], [2.04, 0.86, -3.37]]}]}, "ground_state": {"method": "r²SCAN", "program": "dft", "energy_above_hull_meV_per_atom": 22, "magnetic_order": "none"}, "notes_on_the_results": {"notes": ["The remaining notes are on the crystal's structure and ground state.", "The crystal lies 22 meV per atom above another structure of this formula, one from the Materials Project in space group I4_1md."]}, "run_times": {"this_property": ["HSE06 single point (24 atoms, 18 k-points): 36 s on 16 vCPUs (Intel Xeon).", "HSE06 DFPT permittivity and Born charges with their ground state (24 atoms, 18 k-points, further k-points of its own for the field's response): 3.6 min on 16 vCPUs (Intel Xeon).", "Together these used 67 vCPU-minutes."]}}